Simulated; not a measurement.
{"formula": "YNiRhGa2", "space_group": "I-4m2", "property": "optical response and colour of a metal", "method": {"name": "r²SCAN", "program": "dft", "known_error": "In our tests on 21 metals, its reflectance near 633 nm missed the measured one by 4 percentage points in the median, but by 19 to 28 in copper, TiN and AuAl₂, and in an earlier test by 38 in VN."}, "notes": ["The spectrum is that of independent particles, without local fields or spin–orbit coupling. The free electrons' damping isn't calculated, but taken as 0.1 eV. The transitions between bands are smeared by 0.1 eV, and their lifetimes, which would smooth peaks and dips, are left out.", "A reflectance is a flat surface's at normal incidence, and the colour is that of its mirror reflection in daylight. They and ε are means over polarisations. The film is free-standing and has that mean ε, and the sunlight is AM1.5G. The sphere is far smaller than the wavelength, and a value for a range is a mean over photon energy.", "The lowest plasmon is taken as the first energy at which ε₁ rises through zero with an ε₂ under 2, or under 5 if that zero is sharp. The strongest peak of energy loss can lie far higher. Over 8 eV ε₁ often grazes zero, so the plasmon can be many eV wide, and another zero could have counted. Its energy hasn't been tested against measurement."], "caution": "The crystal's structure or ground state is in some doubt; see the notes after the results.", "values": {"unscreened_plasma_energy_of_free_electrons_eV": 4.81, "least_unscreened_plasma_energy_over_polarisations_eV": 4.05, "polarisation_of_plasmon_and_onset": "along c", "lowest_plasmon_eV": 14.39, "interband_onset_eV": null, "reflectance_percent": {"450 nm": 47, "550 nm": 55, "633 nm": 59, "650 nm": 59}, "permittivity_at_633_nm": {"ε1": -5.4, "ε2": 16}, "interband_ε2": {"0.5 eV": 50, "0.75 eV": 45, "1 eV": 34, "1.25 eV": 24, "1.5 eV": 20, "2 eV": 15, "3 eV": 7.7, "5 eV": 7.8}, "plasmonic_quality_−ε1/ε2_at_633_nm": 0.34, "colour_CIELAB": {"L*": 79, "a*": 1, "b*": 8, "C*": 8}, "sunlight_absorbed_by_an_opaque_piece_percent": 38, "daylight_through_a_10_nm_film_percent": 31, "width_of_hyperbolic_range_eV": 0.0, "absorption_of_a_small_sphere_in_water_um2_per_um3": {"400 to 700 nm": 24, "700 to 1350 nm": 5.5}, "mean_interband_ε2_from_800_to_2500_nm": 33}, "structure": {"cell": {"a": 4.044, "c": 10.298}, "sites": [["Y", "2a", 0, 0, 0], ["Ni", "2c", 0, 0.5, 0.25], ["Rh", "2d", 0, 0.5, 0.75], ["Ga", "4e", 0, 0, 0.3768]], "relaxed_in": "r²SCAN", "starting_structure": "a calculated one from the Alexandria database"}, "ground_state": {"method": "r²SCAN", "program": "dft", "energy_above_hull_meV_per_atom": 39, "magnetic_order": "none"}, "notes_on_the_results": {"notes": ["The free electrons' plasma energy is 4.81 eV (4.0 across c and 6.0 along c). The plasmon is given for light polarised along c, where the crystal conducts best. That polarisation's ε₁ first rises through zero at 2.58 eV, but with an ε₂ of 8.0 that is too damped to count as a plasmon. The lowest zero that is sharp, or has little loss, is the plasmon at 14.39 eV.", "Up to 8 eV, the mean ε₂ of the transitions between bands has a local peak of 7.8 at 5.0 eV. For light polarised along c, the ε₂ of the transitions between bands is already over 1 at 0.3 eV, the lowest energy that is looked at, so no onset is given. A clear window, in which it stays under 1 just above the plasmon, is looked for only where the plasmon lies under 5 eV.", "At 633 nm, depending on the polarisation, it reflects 58% across c and 61% along c, a contrast of 3 points.", "The absorption of a small sphere of it in water has no strong, clear peak between 0.5 and 5 eV, but rises to 52 μm² per μm³ by 5 eV. The sphere's plasmon needs ε₁ near −3.5 and a small ε₂.", "From 2.59 eV to 3.75 eV, ε₁ is negative for one polarisation and positive for another, and that is the widest of several such stretches. But to count as hyperbolic it has to be larger in size than ε₂ in both, and no such range is 0.05 eV wide. Within that stretch it comes nearest at 3.60 eV, where ε is −1.6 + 7.1i across c and 3.1 + 12i along c.", "The remaining notes are on the crystal's structure and ground state.", "Another structure of this formula, one built by analogy with a form of LaNiRhGa₂, in space group P4/nmm, lies 36 meV per atom below the crystal."]}, "run_times": {"this_property": ["r²SCAN single point with independent-particle optics (5 atoms, 864 k-points, 78 bands, k·p interpolation between the k-points): 2.5 min on 4 vCPUs (Intel Xeon)."]}}